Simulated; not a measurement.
{"formula": "YAu2Ga3", "space_group": "C2/m", "property": "plasma frequency and Fermi velocity", "method": {"name": "r²SCAN", "program": "The DFT code and BoltzTraP2 26.3.1", "known_error": "In our tests on 28 metals, its plasma frequencies missed the measured ones by 13% in the median and were mostly too high, most of all in the magnets Fe and FeSn, at 1.7 and 2.6 times the measured."}, "notes": ["BoltzTraP2 interpolated the bands from 1938 irreducible k-points. The sums over the Fermi surface are at 300 K, without spin–orbit coupling. The plasma frequency is Drude's, unscreened. All electrons are taken to have one mean free path λ, which isn't calculated. Correlations that make electrons heavier are left out."], "structure": {"cell": {"a": 16.445, "b": 4.29, "c": 7.192, "beta": 115.03}, "sites": [["Y", "4i", 0.1253, 0, 0.154], ["Au", "4i", 0.2208, 0, 0.7135], ["Au", "4i", 0.4978, 0, 0.1927], ["Ga", "4i", 0.0501, 0, 0.679], ["Ga", "4i", 0.3244, 0, 0.1153], ["Ga", "4i", 0.3343, 0, 0.5185]], "relaxed_in": "r²SCAN", "starting_structure": "a calculated one from the Alexandria database"}, "values": {"plasma_frequency_eV": 4.39, "rms_fermi_velocity_1e5_m_per_s": 6.39, "resistivity_times_mean_free_path_1e-16_ohm_m2": 17.1, "lowest_plasma_frequency_eV": 3.24, "highest_plasma_frequency_eV": 5.59, "resistivity_times_mean_free_path_along_best_axis_1e-16_ohm_m2": 11.0, "resistivity_times_mean_free_path_along_worst_axis_1e-16_ohm_m2": 29.4}, "ground_state": {"method": "r²SCAN", "program": "dft", "energy_above_hull_meV_per_atom": 40, "magnetic_order": "none"}, "notes_on_the_results": {"notes": ["The plasma frequency is 5.59 eV along b, 4.02 at 19° from a and 3.24 at 19° from the normal to the ab plane, with a root mean square of 4.39. On their own k-mesh, these sums have 0.35 states per eV and atom at the Fermi level.", "The resistivity times λ is 11.0 × 10⁻¹⁶ Ω m² along b, 20.0 at 5° from [10−1] and 29.4 at 24° from the normal to the ab plane, with a harmonic mean of 17.1."]}, "run_times": {"this_property": ["r²SCAN single point with band energies, 8 runs (12 atoms, 192 k-points): from 15 s (bands at 282 k-points) to 39 s (bands at 969 k-points) on 16 vCPUs (AMD EPYC), summing to 3.7 min.", "BoltzTraP2, band interpolation and Boltzmann transport, 4 runs (12 atoms, 6 bands): from 5 s (112 irreducible k-points) to 22 s (1,938 irreducible k-points) on 4 vCPUs (AMD EPYC), summing to 41 s.", "Together these used 62 vCPU-minutes."]}}